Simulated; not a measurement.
{"formula": "BaIrSn", "space_group": "P2_1/c", "property": "Mössbauer parameters", "of": {"nucleus": "119Sn"}, "method": {"name": "r²SCAN", "program": "dft", "known_error": "In our tests its isomer shifts missed 27 measured ones by 0.12 mm/s on average, and its splittings were typically a quarter off, and too large for tin(II)."}, "notes": ["The parameters are for atoms at rest. Velocities are for the γ ray of 23.87 keV. The splitting has the sign of eQVzz, for the excited level's tabulated quadrupole moment Q of −132 mb (Stone, IAEA, INDC(NDS)-0833, 2021).", "The isomer shift is against CaSnO₃ or SnO₂, from the density at the nucleus by a straight line that is fitted to the measured shifts of 27 sites. How well it ranks similar crystals hasn't been tested.", "Spin–orbit coupling is left out, which can move the gradients at and beside Ir and Sn. In our tests it moved some heavy elements' by next to nothing, and Bi's in Bi₂Se₃ by over half."], "values": {"sites": {"Sn": {"isomer_shift_mm_per_s": 1.81, "quadrupole_splitting_mm_per_s": -2.07, "Vzz_1e21_V_per_m2": 22.8, "asymmetry": 0.79, "Vzz_axis": "at 72° to its shortest bond (to Ir)"}}}, "structure": {"cell": {"a": 6.845, "b": 7.192, "c": 8.659, "beta": 123.36}, "sites": [["Ba", "4e", 0.2018, 0.1355, 0.415], ["Ir", "4e", 0.379, 0.6096, 0.3307], ["Sn", "4e", 0.3016, 0.6396, 0.5932]], "relaxed_in": "r²SCAN", "starting_structure": "a calculated one from the Alexandria database"}, "ground_state": {"method": "r²SCAN", "program": "dft", "energy_above_hull_meV_per_atom": 30, "magnetic_order": "none"}, "notes_on_the_results": {"notes": ["By Löwdin's projections, Sn's valence shell holds 1.40 s and 2.80 p electrons, of which the p orbital along the axis of Vzz holds 0.82 electrons, and the two across it 0.99 each on average. These counts move charge from anions to cations, so they compare only between sites with like neighbours, and to about 0.03 electron. In our tests an imbalance of under 0.2 electron followed the gradient poorly. In a few test crystals an s electron was worth about +3.6 mm/s of shift, and a p electron −0.4.", "The remaining notes are on the crystal's structure and ground state.", "Another structure of this formula, one from Alexandria in space group C2/m, lies 8 meV per atom below the crystal."]}, "run_times": {"this_property": ["r²SCAN single point with electric field gradients, 2 runs (12 atoms): 22 s (280 k-points) and 58 s (540 k-points) on 16 vCPUs (Intel Xeon).", "r²SCAN single point (12 atoms, 280 k-points): 42 s on 16 vCPUs (Intel Xeon).", "Together these used 33 vCPU-minutes."]}}